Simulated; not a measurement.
{"formula": "CuI", "space_group": "P3m1", "property": "electric field gradients and quadrupole couplings", "method": {"name": "r²SCAN+rVV10", "program": "dft", "known_error": "In our tests on 74 crystals, 83 quadrupole couplings of various elements lay typically 10% from the measured ones, and within 25% four times in five, though small ones can be far off."}, "notes": ["The gradients are for atoms at rest. Vzz is the tensor's principal value of largest size. A coupling is the size of eQVzz/h, for the isotope's tabulated quadrupole moment Q (Stone, IAEA, INDC(NDS)-0833, 2021). A site's number counts its element's sites in the structure's order.", "Spin–orbit coupling is left out, which can move the gradients at and beside I. In our tests it moved some heavy elements' by next to nothing, and Bi's in Bi₂Se₃ by over half.", "The remaining notes are on the crystal's structure and ground state.", "r²SCAN binds monovalent Cu in halides too weakly against divalent Cu and the metal, by 0.3 to 0.5 eV for each Cu atom in our tests against measurement. So it makes the real CuCl, CuBr and CuI unstable, and halides with less Cu too stable.", "r²SCAN+rVV10 puts Cu's and Ag's filled d levels too high, so such a compound's gap is typically 1 to 2 eV too narrow, and can close.", "With spin–orbit coupling a gap in r²SCAN+rVV10 is usually too narrow, so it needn't be nearer the real one than the gap without."], "values": {"sites": {"Cu1": {"Vzz_1e21_V_per_m2": 0.07, "asymmetry": 0.0, "Vzz_axis": "along c (towards a neighbouring I)", "isotope": "63Cu", "quadrupole_coupling_size_MHz": 0.375, "highest_NQR_line_MHz": 0.187}, "Cu2": {"Vzz_1e21_V_per_m2": 0.079, "asymmetry": 0.0, "Vzz_axis": "along c (towards a neighbouring I)", "isotope": "63Cu", "quadrupole_coupling_size_MHz": 0.42, "highest_NQR_line_MHz": 0.21}, "Cu3": {"Vzz_1e21_V_per_m2": 0.079, "asymmetry": 0.0, "Vzz_axis": "along c (towards a neighbouring I)", "isotope": "63Cu", "quadrupole_coupling_size_MHz": 0.422, "highest_NQR_line_MHz": 0.211}, "Cu4": {"Vzz_1e21_V_per_m2": 0.093, "asymmetry": 0.0, "Vzz_axis": "along c (towards a neighbouring I)", "isotope": "63Cu", "quadrupole_coupling_size_MHz": 0.496, "highest_NQR_line_MHz": 0.248}, "Cu5": {"Vzz_1e21_V_per_m2": 0.097, "asymmetry": 0.0, "Vzz_axis": "along c (towards a neighbouring I)", "isotope": "63Cu", "quadrupole_coupling_size_MHz": 0.515, "highest_NQR_line_MHz": 0.258}, "Cu6": {"Vzz_1e21_V_per_m2": 0.096, "asymmetry": 0.0, "Vzz_axis": "along c (towards a neighbouring I)", "isotope": "63Cu", "quadrupole_coupling_size_MHz": 0.511, "highest_NQR_line_MHz": 0.256}, "I1": {"Vzz_1e21_V_per_m2": 19.2, "asymmetry": 0.0, "isotope": "127I", "quadrupole_coupling_size_MHz": 319, "highest_NQR_line_MHz": 95.6}, "I2": {"Vzz_1e21_V_per_m2": 18.9, "asymmetry": 0.0, "isotope": "127I", "quadrupole_coupling_size_MHz": 314, "highest_NQR_line_MHz": 94.3}, "I3": {"Vzz_1e21_V_per_m2": 18.9, "asymmetry": 0.0, "isotope": "127I", "quadrupole_coupling_size_MHz": 314, "highest_NQR_line_MHz": 94.2}, "I4": {"Vzz_1e21_V_per_m2": 19.0, "asymmetry": 0.0, "isotope": "127I", "quadrupole_coupling_size_MHz": 316, "highest_NQR_line_MHz": 94.9}, "I5": {"Vzz_1e21_V_per_m2": 19.2, "asymmetry": 0.0, "isotope": "127I", "quadrupole_coupling_size_MHz": 319, "highest_NQR_line_MHz": 95.7}, "I6": {"Vzz_1e21_V_per_m2": 19.1, "asymmetry": 0.0, "isotope": "127I", "quadrupole_coupling_size_MHz": 318, "highest_NQR_line_MHz": 95.4}}}, "structure": {"cell": {"a": 4.098, "c": 21.589}, "sites": [["Cu", "1a", 0, 0, 0], ["Cu", "1a", 0, 0, 0.3338], ["Cu", "1a", 0, 0, 0.6669], ["Cu", "1b", "1/3", "2/3", 0.2718], ["Cu", "1b", "1/3", "2/3", 0.9379], ["Cu", "1c", "2/3", "1/3", 0.6048], ["I", "1a", 0, 0, 0.2146], ["I", "1a", 0, 0, 0.5477], ["I", "1a", 0, 0, 0.8808], ["I", "1b", "1/3", "2/3", 0.0573], ["I", "1b", "1/3", "2/3", 0.3911], ["I", "1c", "2/3", "1/3", 0.7242]], "relaxed_in": "r²SCAN+rVV10", "starting_structure": "a calculated one from the Materials Project"}, "ground_state": {"method": "r²SCAN+rVV10", "program": "dft", "energy_above_hull_meV_per_atom": 13, "magnetic_order": "none"}, "notes_on_the_results": {"notes": ["By Löwdin's projections, Cu4's d orbitals hold 9.90 electrons, and dxy + dx²−y² − (dxz + dyz)/2 − dz² is +0.04, with z along the axis of Vzz; Cu5's d orbitals hold 9.90 electrons, and dxy + dx²−y² − (dxz + dyz)/2 − dz² is +0.04, with z along the axis of Vzz; Cu6's d orbitals hold 9.90 electrons, and dxy + dx²−y² − (dxz + dyz)/2 − dz² is +0.04, with z along the axis of Vzz. These counts move charge from anions to cations, so they compare only between sites with like neighbours, and to about 0.03 electron. A positive imbalance makes Vzz more positive, but uneven p orbitals, which aren't counted, often outweigh it."]}, "run_times": {"this_property": ["r²SCAN+rVV10 single point with electric field gradients (12 atoms, 162 k-points): 54 s on 4 vCPUs (AMD EPYC).", "r²SCAN+rVV10 single point (12 atoms, 162 k-points): 63 s on 4 vCPUs (AMD EPYC).", "Together these used 7.8 vCPU-minutes."]}}